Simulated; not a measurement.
{"formula": "Na3Ba2SrBiSb2", "space_group": "Amm2", "property": "electric field gradients and quadrupole couplings", "method": {"name": "r²SCAN+rVV10", "program": "dft", "known_error": "In our tests on 74 crystals, 83 quadrupole couplings of various elements lay typically 10% from the measured ones, and within 25% four times in five, though small ones can be far off."}, "notes": ["The gradients are for atoms at rest. Vzz is the tensor's principal value of largest size. A coupling is the size of eQVzz/h, for the isotope's tabulated quadrupole moment Q (Stone, IAEA, INDC(NDS)-0833, 2021, and for Bi arXiv:2503.19488). A site's number counts its element's sites in the structure's order. The gradients are calculated with harder PAW data than usual, which can change the gradients at elements other than Bi by about a tenth.", "Spin–orbit coupling is left out, which can move the gradients at and beside Bi and Sb. In our tests it moved some heavy elements' by next to nothing, and Bi's in Bi₂Se₃ by over half.", "The remaining notes are on the crystal's structure and ground state.", "Without spin–orbit coupling, the gap in r²SCAN+rVV10 of a compound of Pb, Bi or Po can be far wider than the real one, as it is in PbTe and Bi₂Te₃.", "With spin–orbit coupling a gap in r²SCAN+rVV10 is usually too narrow, so it needn't be nearer the real one than the gap without."], "caution": "Some of these results are doubtful; see the notes after them.", "values": {"sites": {"Na1": {"Vzz_1e21_V_per_m2": -0.51, "asymmetry": 0.25, "isotope": "23Na", "quadrupole_coupling_size_MHz": 1.29, "highest_NQR_line_MHz": 0.652}, "Na2": {"Vzz_1e21_V_per_m2": -0.27, "asymmetry": 0.33, "isotope": "23Na", "quadrupole_coupling_size_MHz": 0.683, "highest_NQR_line_MHz": 0.348}, "Ba": {"Vzz_1e21_V_per_m2": 9.85, "asymmetry": 0.06, "isotope": "137Ba", "quadrupole_coupling_size_MHz": 56.2, "highest_NQR_line_MHz": 28.1}, "Sr": {"Vzz_1e21_V_per_m2": 4.98, "asymmetry": 0.01, "isotope": "87Sr", "quadrupole_coupling_size_MHz": 36.8, "highest_NQR_line_MHz": 6.13}, "Bi": {"Vzz_1e21_V_per_m2": -10.6, "asymmetry": 0.21, "Vzz_axis": "along a", "isotope": "209Bi", "quadrupole_coupling_size_MHz": 108, "highest_NQR_line_MHz": 17.9}, "Sb": {"Vzz_1e21_V_per_m2": 3.3, "asymmetry": 0.99, "isotope": "121Sb", "quadrupole_coupling_size_MHz": 43.3, "highest_NQR_line_MHz": 11.5}}}, "structure": {"cell": {"a": 5.005, "b": 14.462, "c": 8.503}, "sites": [["Na", "2a", 0, 0, 0], ["Na", "4d", 0, 0.1212, 0.3671], ["Ba", "4e", 0.5, 0.2112, 0.0302], ["Sr", "2b", 0.5, 0, 0.6606], ["Bi", "2b", 0.5, 0, 0.251], ["Sb", "4d", 0, 0.1618, 0.7408]], "relaxed_in": "r²SCAN+rVV10", "starting_structure": "a calculated one from the Open Quantum Materials Database"}, "ground_state": {"method": "r²SCAN+rVV10", "program": "dft", "energy_above_hull_meV_per_atom": 2, "magnetic_order": "none"}, "notes_on_the_results": {"notes": ["By Löwdin's projections, Bi's p orbital along the axis of Vzz holds 1.52 electrons, and the two across it 1.41 each on average. These counts move charge from anions to cations, so they compare only between sites with like neighbours, and to about 0.03 electron. In our tests an imbalance of under 0.2 electron followed the gradient poorly.", "Where the asymmetry is near 1, Vzz's sign and axis say little."]}, "run_times": {"this_property": ["r²SCAN+rVV10 single point with electric field gradients (9 atoms, 120 k-points, 800 eV cutoff): 2.2 min on 4 vCPUs (Intel Xeon).", "r²SCAN+rVV10 single point (9 atoms, 120 k-points): 50 s on 4 vCPUs (Intel Xeon).", "Together these used 12 vCPU-minutes."]}}